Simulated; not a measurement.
{"formula": "Bi2CuPdO6", "space_group": "P2_1/c", "property": "band gap", "method": {"name": "HSE06, without phonons or spin–orbit coupling, but for the values that name the coupling", "program": "dft", "known_error": "In our tests on nine magnetic oxides of copper, HSE06's gap was always wider than the measured one, by 1.4 eV on average."}, "notes": ["Whether the gap is direct is judged in the zone of the magnetic cell, which is twice as large as the crystal's primitive cell and folds its bands.", "That is with the moments along c, and is only an estimate, since a magnet's band edges may be other states in the two methods.", "The remaining notes are on the crystal's structure and ground state.", "r²SCAN binds monovalent Cu in oxides too weakly against divalent Cu and the metal, by about 0.1 eV for each Cu atom in our test against measurement. So it makes Cu₂O unstable against CuO and Cu, though the real one is stable.", "r²SCAN can choose the wrong magnetic order, or give one to a crystal that really has none."], "caution": "The crystal's structure or ground state is in some doubt; see the notes after the results.", "structure": {"cell": {"a": 5.393, "b": 5.467, "c": 10.169, "beta": 122.34}, "sites": [["Bi", "4e", 0.213, 0.0578, 0.7185], ["Cu", "2a", 0, 0, 0], ["Pd", "2d", 0.5, 0, 0.5], ["O", "4e", 0.1668, 0.1917, 0.4879], ["O", "4e", 0.2135, 0.7131, 0.4338], ["O", "4e", 0.3641, 0.0459, 0.2752]], "relaxed_in": "r²SCAN", "starting_structure": "a calculated one from the Alexandria database"}, "values": {"band_gap_eV": 1.79, "gap_type": "indirect", "least_direct_gap_eV": 1.91, "band_gap_with_spin_orbit_eV": 1.78, "sizes_of_the_largest_moments_within_atomic_spheres_μB": {"Cu": 0.71}}, "ground_state": {"method": "r²SCAN", "program": "dft", "energy_above_hull_meV_per_atom": 60, "band_gap_eV": 0.39, "band_gap_with_spin_orbit_eV": 0.37, "magnetic_order": "antiferromagnetic"}, "notes_on_the_results": {"notes": ["The gap with spin–orbit coupling is HSE06's, less the 0.01 eV that the coupling takes from the gap in r²SCAN on this structure.", "The coupling changes the ground state's gap by at most a third, and on average narrows its direct gaps by under a third of the least one, so the bands are taken not to be inverted by it.", "The remaining notes are on the crystal's structure and ground state.", "The ground state's band edges weren't searched for again with spin–orbit coupling, so its gap with that may be too wide."]}, "run_times": {"this_property": ["HSE06 single point with band energies (40 atoms, 16 k-points, bands at 6 k-points, spin-polarised): 4.2 min on 32 vCPUs (Intel Xeon)."]}}